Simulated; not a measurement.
{"formula": "Sr15Ca", "space_group": "P4/mmm", "property": "electric field gradients and quadrupole couplings", "method": {"name": "r²SCAN", "program": "dft", "known_error": "In our tests on 74 crystals, none a known magnet or with a U, 83 quadrupole couplings lay typically 10% from the measured ones, but small ones can be far off, and in four salts with nearly degenerate d orbitals Fe's Mössbauer splittings were mostly 1.6 to 3 times too large."}, "caution": "Some of these results are doubtful; see the notes after them.", "structure": {"cell": {"a": 6.084, "c": 24.287}, "sites": [["Sr", "1a", 0, 0, 0], ["Sr", "1b", 0, 0, 0.5], ["Sr", "1c", 0.5, 0.5, 0], ["Sr", "2g", 0, 0, 0.2541], ["Sr", "2h", 0.5, 0.5, 0.2538], ["Sr", "4i", 0, 0.5, 0.1271], ["Sr", "4i", 0, 0.5, 0.3804], ["Ca", "1d", 0.5, 0.5, 0.5]], "relaxed_in": "r²SCAN", "starting_structure": "a guess, made by putting other elements into another crystal's structure, and relaxing or resizing it with learned potentials"}, "values": {"sites": null}, "ground_state": {"method": "r²SCAN", "program": "dft", "energy_above_hull_meV_per_atom": 6, "magnetic_order": "ferromagnetic"}, "notes_on_the_results": {"notes": ["The run for the nuclei lost most of the crystal's weak moments, so its values aren't those of the magnetic state.", "The gradients are for atoms at rest. Vzz is the tensor's principal value of largest size, in 10²¹ V/m², and η its asymmetry. C_Q is the size of eQVzz/h, for ⁴³Ca, which has spin 7/2 and Q = −40.8 mb (Stone, IAEA, INDC(NDS)-0833, 2021). A site's number counts its element's sites in the structure's order. None is given as a value, since a gradient at Ca didn't settle.", "The gradient at Ca didn't settle, since its Vzz of about +0.01 changes by 0.13 on a coarser mesh of k-points.", "Vzz at other sites: Sr1 −0.03, Sr2 +0.89, Sr3 −0.06, Sr4 −0.25, Sr5 +0.05, Sr6 −0.07, Sr7 +0.26. Vzz at Sr1, Sr3, Sr5 and Sr6 is unsure, since it changes much with the k-points.", "At another element's site that isn't called unsure, a coarser mesh of k-points may change the gradient by up to a quarter, or by 0.04 × 10²¹ V/m² where it is small.", "The remaining notes are on the crystal's structure and ground state.", "DFT often gives a metal weak moments that the real one lacks, so this one's may not be real."]}, "run_times": {"this_property": ["r²SCAN single point with electric field gradients, 2 runs (16 atoms, spin-polarised): 3.0 min (256 k-points) and 7.1 min (98 k-points) on 16 vCPUs (AMD EPYC)."]}}